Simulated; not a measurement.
{"formula": "RuSi", "space_group": "C2/m", "property": "shifts of the vibrations at Γ with pressure", "method": {"name": "harmonic modes at Γ, from force constants by perturbation theory in r²SCAN, in cells with 2% less and more volume, with the shape and atoms relaxed", "program": "The DFT code, with our own scripts for the modes and their slopes", "known_error": "In our only test on a metal, Sb, the slope was nearly twice the measured one, while in 14 insulators without moments, half of 62 measured slopes, all under 10 cm⁻¹ per GPa, were met within 0.4."}, "notes": ["A Grüneisen parameter is −d ln ν/d ln V, and a slope is that times the frequency over the bulk modulus, both at zero pressure and 0 K.", "In our tests on 20 non-magnetic metals in r²SCAN, 1.5 times the k-points along each axis changed the highest line's Grüneisen parameter by 3% or less in 18, and by 10 and 14% in the other two.", "In our tests, two codes' Grüneisen parameters differed by up to 0.15 for lines above 170 cm⁻¹, and mostly by up to 0.4 for those from 90 to 150, and none under 90 was compared.", "The cell's angles change too, so the axes' changes needn't add up to the volume's.", "The k-points can move a metal's low modes far: in our tests a denser mesh raised one by half in one metal, and made a large imaginary one real in another."], "caution": "Some of these results are doubtful; see the notes after them.", "structure": {"cell": {"a": 8.761, "b": 2.862, "c": 4.217, "beta": 106.31}, "sites": [["Ru", "4i", 0.1184, 0, 0.2984], ["Si", "4i", 0.3755, 0, 0.1868]], "relaxed_in": "r²SCAN", "starting_structure": "a calculated one from the Alexandria database"}, "values": {"highest_mode_slope_cm-1_per_GPa": 3.0, "highest_mode_gruneisen_parameter": 2.08, "least_gruneisen_parameter_of_modes_from_50_cm-1": 1.27, "modes": [{"frequency_cm-1": 175, "symmetry": "Bg", "allowed_in": "Raman", "gruneisen_parameter": 2.25, "slope_cm-1_per_GPa": 1.5, "kinetic_energy_and_motion": "Ru 98%"}, {"frequency_cm-1": 188, "symmetry": "Ag", "allowed_in": "Raman", "gruneisen_parameter": 1.27, "slope_cm-1_per_GPa": 0.9, "kinetic_energy_and_motion": "Ru 80%, Si 20%"}, {"frequency_cm-1": 225, "symmetry": "Ag", "allowed_in": "Raman", "gruneisen_parameter": 1.79, "slope_cm-1_per_GPa": 1.6, "kinetic_energy_and_motion": "Ru 65%, Si 35%"}, {"frequency_cm-1": 227, "symmetry": "Bg", "allowed_in": "Raman", "gruneisen_parameter": 2.5, "slope_cm-1_per_GPa": 2.2, "kinetic_energy_and_motion": "Si 98%"}, {"frequency_cm-1": 246, "symmetry": "Au", "allowed_in": "infrared", "gruneisen_parameter": 2.04, "slope_cm-1_per_GPa": 2.0, "kinetic_energy_and_motion": "Si 78%, Ru 22%; stretches Ru–Si"}, {"frequency_cm-1": 258, "symmetry": "Bu", "allowed_in": "infrared", "gruneisen_parameter": 2.41, "slope_cm-1_per_GPa": 2.4, "kinetic_energy_and_motion": "Si 78%, Ru 22%; stretches Ru–Si"}, {"frequency_cm-1": 308, "symmetry": "Ag", "allowed_in": "Raman", "gruneisen_parameter": 3.04, "slope_cm-1_per_GPa": 3.7, "kinetic_energy_and_motion": "Si 67%, Ru 33%; stretches Ru–Si"}, {"frequency_cm-1": 368, "symmetry": "Bu", "allowed_in": "infrared", "gruneisen_parameter": 1.9, "slope_cm-1_per_GPa": 2.7, "kinetic_energy_and_motion": "Si 78%, Ru 22%; stretches Ru–Si"}, {"frequency_cm-1": 373, "symmetry": "Ag", "allowed_in": "Raman", "gruneisen_parameter": 2.08, "slope_cm-1_per_GPa": 3.0, "kinetic_energy_and_motion": "Si 77%, Ru 23%; stretches Ru–Si"}], "bulk_modulus_GPa": 256, "percent_change_of_axes_for_1_percent_of_volume": {"a": 0.2, "b": 0.42, "c": 0.35}}, "ground_state": {"method": "r²SCAN", "program": "dft", "energy_above_hull_meV_per_atom": 98, "magnetic_order": "none"}, "notes_on_the_results": {"notes": ["If it's really a metal, free electrons largely hide the infrared lines.", "A separate calculation of its harmonic spectrum, by frozen waves, found no imaginary mode at its own wavevectors.", "The remaining notes are on the crystal's structure and ground state.", "The crystal lies 98 meV per atom above another structure of this formula, one from the Materials Project in space group P2_13."]}, "run_times": {"this_property": ["r²SCAN relaxation in a fixed cell, 7 runs (4 atoms, 4,608 k-points): from 14 s (2 steps) to 32 s (4 steps) on 16 vCPUs (Intel Xeon), summing to 2.5 min.", "r²SCAN DFPT Γ-point phonons with their ground state, 3 runs (4 atoms, 4,320 k-points): 8.2 to 8.5 min each on 16 vCPUs (Intel Xeon), summing to 25 min.", "Together these used 7.3 vCPU-hours."]}}